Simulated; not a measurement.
{"formula": "La5NiAg4", "space_group": "P4/mmm", "property": "orbital make-up of the electronic states", "method": {"name": "r²SCAN, with Löwdin's projections of the states", "program": "our DFT code", "known_error": "In our tests on 61 crystals, our DFT code and VASP agreed within 0.05 eV on a centre and 1 point on a share nine times in ten, but another choice of orbitals often changes a share by 10 to 60% of itself, and typically moves a centre by 0.1 eV, or by 0.3 for an early metal's d and 0.7 for a metal's p."}, "notes": ["Our DFT code projects the states on free atoms' orbitals, made orthogonal by Löwdin's method, and our own script averages over energy, so counts and shares are approximate.", "A shell's centre is the mean energy of the middle 80% of its filled states, over all its element's atoms, and its marks are the means around their 10% and 90% points. Its count includes its share of the bonds, so a formally empty shell has one too.", "Energies are from the Fermi level, and states are counted down to −12 eV, or −17 for La 5d. A shell may have gaps between its marks, so its centre is a mean and needn't be a level. Weight in a distant band can pull a mark far out, and the centre too.", "Densities of states are of both spins, and are converged to about 5%, except beside narrow peaks and in dips. Those at the Fermi level are averaged over about 0.1 eV, so beside a steep edge they take in its tail.", "The rest of the states lies in shells that aren't named, such as most elements' outer s, or in no orbital, as between the atoms. Most metals' empty p shells aren't projected on, so their neighbours' counts and shares take in part of that weight.", "The d shell of La is wide enough to take in part of the neighbours' states, so its weight in the filled states and at the Fermi level can be too high.", "The f shell of La is empty in the free atom, so its count is mixed in from other states, and its weight in the filled states and at the Fermi level depends much on the projection."], "values": {"filled_shells": {"La 5d": {"electrons_per_atom": 2.3, "centre_eV": -1.76, "lower_mark_eV": -4.6, "upper_mark_eV": -0.2}, "La 4f": {"electrons_per_atom": 0.2, "centre_eV": -1.44, "lower_mark_eV": -4.8, "upper_mark_eV": -0.1}, "Ni 3d": {"electrons_per_atom": 8.8, "centre_eV": -1.67, "lower_mark_eV": -2.1, "upper_mark_eV": -1.0}, "Ag 4d": {"electrons_per_atom": 9.7, "centre_eV": -5.09, "lower_mark_eV": -5.4, "upper_mark_eV": -4.8}}, "states_at_the_fermi_level_per_eV_per_atom": 0.87, "mean_states_per_eV_per_atom_in_ranges_from_the_fermi_level": {"−1.5 to 0 eV": 0.65, "−0.3 to 0 eV": 0.9, "0 to 0.3 eV": 1.04, "0 to 1.5 eV": 1.24}, "shares_at_the_fermi_level_percent": {"La 5d": 64, "La 4f": 7, "Ni 3d": 6, "Ag 4d": 3, "the rest": 19}, "states_at_the_fermi_level_per_eV_per_atom_of_its_element": {"La 5d": 1.12, "La 4f": 0.12, "Ni 3d": 0.56, "Ag 4d": 0.073}}, "structure": {"cell": {"a": 3.711, "c": 19.245}, "sites": [["La", "1a", 0, 0, 0], ["La", "2g", 0, 0, 0.206], ["La", "2g", 0, 0, 0.4147], ["Ni", "1d", 0.5, 0.5, 0.5], ["Ag", "2h", 0.5, 0.5, 0.103], ["Ag", "2h", 0.5, 0.5, 0.3079]], "relaxed_in": "r²SCAN", "starting_structure": "a calculated one from the Alexandria database"}, "ground_state": {"method": "r²SCAN", "program": "our DFT code", "energy_above_hull_meV_per_atom": 33, "magnetic_order": "none"}, "notes_on_the_results": {"notes": ["Within 1.5 eV of the Fermi level the density of states, per eV and atom and averaged over about 0.1 eV, is highest (2.22) at the upper end of that range. Within 1.5 eV of the Fermi level it is lowest (0.34) at −1.25 eV."]}, "run_times": {"this_property": ["Our DFT code, r²SCAN single point with density of states (10 atoms, 300 k-points, 1,296-point k-mesh for the density of states): 27 s on 16 vCPUs (AMD EPYC)."]}}